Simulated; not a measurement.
{"formula": "Rb2AgPBr6", "space_group": "Fm-3m", "property": "refractive index and optical absorption", "method": {"name": "r²SCAN+rVV10 by independent particles, moved to HSE06's gap, without excitons, local fields, phonons or spin–orbit coupling", "program": "dft", "known_error": "In our tests on 54 crystals with direct gaps over 1.2 eV, it missed the refractive index measured below the gap by 3% on average, while Abbe numbers were about a quarter too high, and absorption near the edge was often only half the measured."}, "notes": ["The onsets share the error of HSE06's gap. In our tests on 80 compounds of Cu or Ag, HSE06 missed the measured gap by 0.35 eV on average, and was usually too narrow.", "Coordinates of k are in the reciprocal axes of the conventional cell.", "The remaining notes are on the crystal's structure and ground state.", "r²SCAN+rVV10 puts Cu's and Ag's filled d levels too high, so such a compound's gap is typically 1 to 2 eV too narrow, and can close."], "values": {"refractive_index_at_long_wavelengths": 2.52, "electronic_permittivity": 6.35, "refractive_index_at_589_nm": 3.34, "abbe_number": null, "onset_of_direct_absorption_at_1_per_μm_eV": 2.29, "onset_above_band_gap_eV": 1.33, "onset_of_direct_absorption_at_10_per_μm_eV": 2.29, "direct_absorption_at_589_nm_per_μm": 0, "efficiency_of_an_ideal_solar_cell_0.5_μm_thick_by_direct_absorption_percent": 5.3}, "structure": {"cell": {"a": 10.639}, "sites": [["Rb", "8c", 0.25, 0.25, 0.25], ["Ag", "4a", 0, 0, 0], ["P", "4b", 0.5, 0.5, 0.5], ["Br", "24e", 0.2587, 0, 0]], "relaxed_in": "r²SCAN+rVV10", "starting_structure": "a calculated one from the Alexandria database"}, "ground_state": {"method": "r²SCAN+rVV10", "program": "dft", "energy_above_hull_meV_per_atom": 23, "magnetic_order": "none"}, "notes_on_the_results": {"notes": ["Every transition is moved up by 0.48 eV, which makes the least direct gap 2.29 eV, as in HSE06. The band gap in HSE06 is 0.96 eV, and without phonons nothing is absorbed between the two.", "The transition across r²SCAN+rVV10's least direct gap, at a point near k = (0.71, 0.51, 0.28), is allowed: its Kane energy 2|p|²/m is 2.55 eV, as a mean over polarisations.", "Up to 9 eV, the mean ε₂, smoothed by 0.1 eV, has peaks of 10 at 2.4 eV, 9.1 at 3.5 eV, 1.7 at 7.3 eV and 5.9 at 8.8 eV.", "The index doesn't rise from 656 nm to 486, where it is 3.01 and 2.65, so it has no Abbe number.", "Sunlight (AM1.5G) offers 50.5 mA/cm² above the band gap of 0.96 eV, of which a film 500 nm thick on a mirror, with no reflection at its front, absorbs 9.2 by direct transitions. With only the radiative loss of a perfect absorber with that gap, a film's efficiency would be 5.3%. With so indirect a gap a real film also absorbs with a phonon's help, as silicon does, and could be far more efficient."]}, "run_times": {"this_property": ["HSE06 single point with band energies (10 atoms, 4×4×4 k-mesh, bands at 1 k-point): 13 s on 16 vCPUs (Intel Xeon).", "HSE06 single point (10 atoms, 4×4×4 k-mesh): 19 s on 16 vCPUs (Intel Xeon).", "r²SCAN+rVV10 single point with independent-particle optics (10 atoms, 5×5×5 k-mesh, 96 bands, k·p interpolation between the k-points): 42 s on 4 vCPUs (Intel Xeon).", "r²SCAN+rVV10 single point with independent-particle optics (10 atoms, 5×5×5 k-mesh, 1 k-point for the optics, 20 empty bands): 25 s on 4 vCPUs (Intel Xeon).", "Together these used 13 vCPU-minutes."]}}